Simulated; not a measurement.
{"title": "Cd dissolved in Nb₄N₃", "series": ["Cd in conducting nitrides, between the sites", "Cd in conducting nitrides, on a metal's site", "Cd in conducting nitrides, on a non-metal's site", "Guests in Nb₄N₃, between the sites", "Guests in Nb₄N₃, on the N site", "Guests in Nb₄N₃, on the Nb site"], "method": "Plane-wave PAW DFT in our DFT code, in a neutral periodic cell of the ideal crystal, of fixed size, at 0 K, with no zero-point energy or spin–orbit coupling. The learned potential PET-OMat-S 1.0 proposed starting structures, and gives none of the values. r²SCAN relaxed them with quicker settings: a 2×2×2 k-mesh, a smearing of 0.2 eV, coarser grids, larger cores for a host's late metals, and plane waves that fade out around 390 eV. r²SCAN's energies are single points at those structures, on a 6×6×6 mesh (interpolated from a coarser one) with that cutoff at 510 eV and a search for lower electronic and magnetic states, and are extrapolated from a smearing of 0.1 eV to none. PBEsol, RPBE and optB86b-vdW gave single points on the coarse mesh, with spin only where r²SCAN has moments and with those structures stretched to each one's own lattice, and take r²SCAN's correction for the mesh.", "definitions": "A solution energy is that of putting one guest atom in the crystal, and is positive where that costs energy. The guest comes from hexagonal close-packed Cd. A removed host atom goes to a reservoir at either of two limits. Each is where the host meets that pure element (body-centred cubic Nb; N₂ gas) or, if that comes first, where the other element's vacancies cost nothing. Each method has its own limits, which are named as in r²SCAN. These are outer bounds, which ignore antisites, the host's other compounds and any that the guest would form. A relaxation volume is by how much the defect would swell the crystal at a fixed shape (which the bulk modulus also assumes), from the cell's pressure. The strain energy is roughly what that swelling would take off the solution energy, and hasn't been taken off. A route's highest saddle includes the making of any vacancy, and so is its activation energy in equilibrium, along its easiest direction. Routes and sites that aren't listed aren't compared, and may be lower.", "known_errors": "These solution energies haven't been checked against measurements. Interstitials' barriers in compounds haven't been checked against measurements. In compounds, activation energies were on average 51% off the measured ones, and 9 of 10 were too high. That misses our mark for the values. In tests, a final mesh 1.6 times as dense moved 9 solution energies by 0.03 eV on average (0.9% of their size, and 0.06 eV at most). Cells of twice the size moved 15 solution energies by 0.05 eV on average (1.4% of their size, and 0.19 eV at most). VASP in our DFT code's place moved 9 solution energies by 0.01 eV on average (0.3% of their size, and 0.03 eV at most).", "host": {"name": "Nb₄N₃", "structure": "Nb₄N₃ type, which is rock salt with ordered vacancies on a quarter of the nitrogen sites", "space_group": "I4/mmm (139)", "r²SCAN lattice constants, Å": [4.396, 4.396, 8.615], "r²SCAN bulk modulus, GPa": 299, "supercell": "112 sites, at least 12.31 Å from their images", "formation energy, eV per atom": {"r²SCAN": -1.13, "PBEsol": -1.17, "RPBE": -0.84, "optB86b-vdW": -1.16}, "r²SCAN mean Bader charges, e": {"Nb": 1.36, "N": -1.82}, "r²SCAN chemical potentials, in eV from the pure elements'": {"Nb-rich (where N vacancies cost nothing)": {"Nb": -0.1, "N": -2.51}, "N-rich (where Nb vacancies cost nothing)": {"Nb": -1.73, "N": -0.34}}}, "sites": {"on the Nb site": {"solution energy, eV": {"against pure Nb": {"r²SCAN": 3.25, "PBEsol": 3.57, "RPBE": 3.32, "optB86b-vdW": 3.42}, "Nb-rich (where N vacancies cost nothing)": {"r²SCAN": 3.15, "PBEsol": 3.55, "RPBE": 3.25, "optB86b-vdW": 3.4}, "N-rich (where Nb vacancies cost nothing)": {"r²SCAN": 1.52, "PBEsol": 1.52, "RPBE": 1.88, "optB86b-vdW": 1.39}}, "agreement": "r²SCAN, PBEsol, RPBE and optB86b-vdW put its value against pure Nb from 3.25 to 3.57 eV, a spread of 10% of r²SCAN's value.", "in r²SCAN": {"guest's nearest atoms' distances, Å": {"N": [2.33, 2.33, 2.33, 2.33, 2.7], "Nb": [2.83, 2.83, 2.83, 2.83]}, "guest's Bader charge, e": 0.59, "guest's Bader volume, Å³": 14.0, "guest's moment, μB": 0.0, "relaxation volume, Å³": 3.7, "those distances in the perfect crystal, Å": {"N": [2.2, 2.2, 2.2, 2.2, 2.23]}, "guest's distance from the site, Å": 0.44, "largest move of a host atom, Å": 0.1, "strain energy of the fixed cell, eV": 0.01, "atoms around the guest (x y z from it, Å)": "N -2.27 0.00 0.54; N 2.27 0.00 0.54; N 0.00 -2.27 0.54; N 0.00 2.27 0.54; N 0.00 0.00 2.70; Nb 0.00 2.30 -1.65; Nb 2.30 0.00 -1.65; Nb -2.30 0.00 -1.66; Nb 0.00 -2.30 -1.65; Nb -2.21 2.20 0.61; Nb 2.20 -2.20 0.61; Nb 2.20 2.20 0.61; Nb -2.20 -2.21 0.61; Nb -2.18 0.00 2.67; Nb 0.00 2.18 2.67; Nb 0.00 -2.18 2.67; Nb 2.18 0.00 2.67", "each Wyckoff site's energy over the lowest, with the quicker settings, eV": [["4c", 0.7], ["4e", 0.0]]}}, "on the N site": {"solution energy, eV": {"against pure N": {"r²SCAN": 9.59, "PBEsol": 9.69, "RPBE": 8.86, "optB86b-vdW": 9.49}, "Nb-rich (where N vacancies cost nothing)": {"r²SCAN": 7.08, "PBEsol": 6.98, "RPBE": 7.01, "optB86b-vdW": 6.81}, "N-rich (where Nb vacancies cost nothing)": {"r²SCAN": 9.25, "PBEsol": 9.69, "RPBE": 8.84, "optB86b-vdW": 9.49}}, "agreement": "r²SCAN, PBEsol, RPBE and optB86b-vdW put its value against pure N from 8.86 to 9.69 eV, a spread of 9% of r²SCAN's value.", "in r²SCAN": {"guest's nearest atoms' distances, Å": {"Nb": [2.5, 2.5, 2.5, 2.5, 2.52, 2.52], "N": [3.11, 3.11, 3.11, 3.11, 3.11, 3.11, 3.11, 3.11]}, "guest's Bader charge, e": -0.84, "guest's Bader volume, Å³": 17.3, "guest's moment, μB": 0.0, "relaxation volume, Å³": 18.0, "those distances in the perfect crystal, Å": {"Nb": [2.2, 2.2, 2.2, 2.2, 2.23, 2.23]}, "guest's distance from the site, Å": 0.0, "largest move of a host atom, Å": 0.3, "strain energy of the fixed cell, eV": 0.23, "atoms around the guest (x y z from it, Å)": "Nb 0.00 2.50 0.00; Nb -2.50 0.00 0.00; Nb 0.00 -2.50 0.00; Nb 2.50 0.00 0.00; Nb 0.00 0.00 2.52; Nb 0.00 0.00 -2.52; N 0.00 2.21 2.19; N -2.21 0.00 2.19; N 2.21 0.00 2.19; N 0.00 -2.21 2.19; N -2.21 0.00 -2.19; N 0.00 2.21 -2.19; N 0.00 -2.21 -2.19; N 2.21 0.00 -2.19", "each Wyckoff site's energy over the lowest, with the quicker settings, eV": [["2a", 0.0], ["4d", 0.93]]}}, "added, as an interstitial": {"solution energy, eV": {"r²SCAN": 7.24, "PBEsol": 6.76, "RPBE": 7.01, "optB86b-vdW": 6.7}, "agreement": "r²SCAN, PBEsol, RPBE and optB86b-vdW put it from 6.70 to 7.24 eV, a spread of 7% of r²SCAN's value.", "in r²SCAN": {"form": "The guest lies off the sites, 2.08 Å from the nearest.", "guest's nearest atoms' distances, Å": {"Nb": [2.47, 2.47, 2.5, 2.5, 2.5, 2.5], "N": [3.09, 3.09, 3.09, 3.09, 3.09, 3.09, 3.09, 3.09, 3.12, 3.12, 3.12, 3.12]}, "guest's Bader charge, e": -0.63, "guest's Bader volume, Å³": 16.4, "guest's moment, μB": 0.0, "relaxation volume, Å³": 18.2, "atoms around the guest (x y z from it, Å)": "Nb 0.00 0.01 2.47; Nb -0.01 0.00 -2.47; Nb 2.50 0.00 0.00; Nb 0.00 -2.50 0.00; Nb 0.00 2.50 0.00; Nb -2.50 0.00 0.00; N 2.21 0.00 2.16; N 2.21 0.00 -2.16; N 0.00 -2.21 2.16; N 0.00 2.21 2.15; N 0.00 -2.21 -2.16; N -2.21 0.00 2.16; N 0.00 2.21 -2.16; N -2.21 0.00 -2.16; N 2.21 -2.21 0.00; N 2.21 2.21 0.00; N -2.21 -2.21 0.00; N -2.21 2.21 0.00", "strain energy of the fixed cell, eV": 0.23}}}, "compared": {"Nb-rich (where N vacancies cost nothing)": {"lowest of these sites": {"r²SCAN": "Nb site", "PBEsol": "Nb site", "RPBE": "Nb site", "optB86b-vdW": "Nb site"}, "each route's highest saddle over the guest on its lowest site, eV": {"as an interstitial": {"r²SCAN": 7.15, "PBEsol": 6.53, "RPBE": 6.59, "optB86b-vdW": 6.5}, "by Nb vacancies": {"r²SCAN": 5.01, "PBEsol": 5.46, "RPBE": 4.49, "optB86b-vdW": 5.25}}, "lowest of these routes": {"r²SCAN": "by Nb vacancies", "PBEsol": "by Nb vacancies", "RPBE": "by Nb vacancies", "optB86b-vdW": "by Nb vacancies"}}, "N-rich (where Nb vacancies cost nothing)": {"lowest of these sites": {"r²SCAN": "Nb site", "PBEsol": "Nb site", "RPBE": "Nb site", "optB86b-vdW": "Nb site"}, "each route's highest saddle over the guest on its lowest site, or in a pair with a vacancy where that lies lower, eV": {"as an interstitial": {"r²SCAN": 9.19, "PBEsol": 8.67, "RPBE": 8.3, "optB86b-vdW": 8.78}, "by Nb vacancies": {"r²SCAN": 3.79, "PBEsol": 3.53, "RPBE": 3.46, "optB86b-vdW": 3.51}}, "such a pair's depth under the lowest site, with its vacancy paid for and with no clusters, eV": {"on Nb sites": {"r²SCAN": 0.41, "PBEsol": 0.11, "RPBE": 0.34, "optB86b-vdW": 0.27}}, "lowest of these routes": {"r²SCAN": "by Nb vacancies", "PBEsol": "by Nb vacancies", "RPBE": "by Nb vacancies", "optB86b-vdW": "by Nb vacancies"}}}, "run_times": ["r²SCAN relaxation of the perfect supercell, in our DFT code (112 atoms): 61 s on 16 vCPUs (AMD EPYC).", "r²SCAN single points at the full cutoff, on the fine mesh with a search for lower electronic states, and on the coarse mesh, in our DFT code (112 atoms): 877 s on 16 vCPUs (AMD EPYC).", "single points in PBEsol, RPBE, optB86b-vdW, in our DFT code (112 atoms): 143 s on 8 vCPUs (AMD EPYC).", "relaxations of a reference crystal or molecule in each functional, in our DFT code, 8 runs (1 to 7 atoms): 7 to 106 s each on 8 vCPUs (AMD EPYC).", "a search for single sites' forms with the learned potential PET-OMat-S 1.0, which only proposes structures, 2 runs (112 atoms): 81 to 105 s each on 4 vCPUs (Intel Xeon).", "r²SCAN relaxations of one site, in our DFT code, 2 runs (112 atoms): 190 to 199 s each on 8 vCPUs (AMD EPYC 9755).", "r²SCAN single points at the full cutoff, on the fine mesh with a search for lower electronic states, and on the coarse mesh, in our DFT code, 7 runs (112 to 113 atoms): 40 to 49 s each on one H100.", "single points in PBEsol, RPBE, optB86b-vdW, in our DFT code, 3 runs (112 to 113 atoms): 10 to 26 s each on one H100.", "a search for forms and paths with the learned potential PET-OMat-S 1.0, which only proposes structures, 2 runs (113 atoms): 919 to 1,801 s each on 8 vCPUs (Intel Xeon).", "a stretch of the search for the lowest path, which is many r²SCAN relaxations and elastic bands, in our DFT code, 3 runs (113 atoms): 285 to 446 s each on one H100.", "a search for forms and paths with the learned potential PET-MAD-S 1.6, which only proposes structures (113 atoms): 3,144 s on 8 vCPUs (Intel Xeon)."]}